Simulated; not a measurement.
{"formula": "NaInGa2I4", "space_group": "P2/m", "property": "band gap", "method": {"name": "HSE06, without phonons or spin–orbit coupling, but for the values that name the coupling", "program": "dft", "known_error": "In our tests on 31 oxides and halides of Zn, Cd, Ga, In, Ge, Sn or Sb, HSE06's gap was nearly always narrower than the measured one, by 0.55 eV on average."}, "notes": ["The change that spin–orbit coupling makes to the gap is from HSE06 made self-consistent with it.", "Coordinates of k are in the reciprocal axes of the conventional cell."], "structure": {"cell": {"a": 8.051, "b": 4.64, "c": 8.13, "beta": 109.22}, "sites": [["Na", "1a", 0, 0, 0], ["In", "1f", 0, 0.5, 0.5], ["Ga", "1e", 0.5, 0.5, 0], ["Ga", "1g", 0.5, 0, 0.5], ["I", "2m", 0.2584, 0, 0.7644], ["I", "2n", 0.25, 0.5, 0.2389]], "relaxed_in": "r²SCAN+rVV10", "starting_structure": "a calculated one from the Alexandria database"}, "values": {"band_gap_eV": 1.53, "gap_type": "direct", "valence_top_at": "zone-boundary point k = (0.5, 0.5, −0.5)", "conduction_bottom_at": "zone-boundary point k = (0.5, 0.5, −0.5)", "least_direct_gap_eV": 1.53, "band_gap_with_spin_orbit_eV": 1.47, "least_direct_gap_with_spin_orbit_eV": 1.47}, "ground_state": {"method": "r²SCAN+rVV10", "program": "dft", "energy_above_hull_meV_per_atom": 103, "band_gap_eV": 1.23, "band_gap_with_spin_orbit_eV": 1.17, "magnetic_order": "none"}, "notes_on_the_results": {"notes": ["The valence bands are as high at Γ, to within 0.01 eV."]}, "run_times": {"this_property": ["HSE06 single point with band energies (8 atoms, 54 k-points, bands at 3 k-points): 25 s on 16 vCPUs (Intel Xeon).", "HSE06 single point (8 atoms, 12 k-points): 9 s on 16 vCPUs (Intel Xeon).", "HSE06+SOC single point (8 atoms, 12 k-points): 53 s on 16 vCPUs (Intel Xeon).", "Together these used 23 vCPU-minutes."]}}